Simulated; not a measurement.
{"formula": "MnGe13Si17P", "space_group": "Pm", "property": "altermagnetism and spin splitting", "method": {"name": "r²SCAN", "program": "dft", "known_error": "Its classing of a given order agreed with a second analysis for all 137 antiferromagnets in our tests, so it is as sure as the calculated order and structure."}, "notes": ["In the calculated order, spins are opposed in all of the Mn–Mn pairs at 3.92 Å and in none at 5.58 Å. The real crystal's pattern can be another.", "The remaining notes are on the crystal's structure and ground state.", "r²SCAN can choose the wrong magnetic order, or give one to a crystal that really has none."], "caution": "The crystal's structure or ground state is in some doubt; see the notes after the results.", "values": {"is_altermagnet": false, "largest_spin_moment_within_a_sphere_μB": 3.47}, "structure": {"cell": {"a": 5.581, "b": 3.918, "c": 30.916, "beta": 90.45}, "sites": [["Mn", "1a", -0.0259, 0, -0.0018], ["Ge", "1a", 0.0214, 0, 0.6246], ["Ge", "1a", 0.0327, 0, 0.8787], ["Ge", "1a", 0.0115, 0, 0.1208], ["Ge", "1a", 0.2634, 0, 0.4359], ["Ge", "1a", 0.2747, 0, 0.69], ["Ge", "1b", 0.5028, 0.5, 0.1856], ["Ge", "1b", 0.5217, 0.5, 0.9388], ["Ge", "1b", 0.5248, 0.5, 0.4358], ["Ge", "1b", 0.5343, 0.5, 0.6891], ["Ge", "1b", 0.7528, 0.5, 0.1212], ["Ge", "1b", 0.7659, 0.5, 0.2495], ["Ge", "1b", 0.7771, 0.5, 0.5012], ["Ge", "1b", 0.7876, 0.5, 0.7544], ["Si", "1a", 0.0126, 0, 0.372], ["Si", "1a", 0.037, 0, 0.7544], ["Si", "1a", 0.0271, 0, 0.5006], ["Si", "1a", 0.0167, 0, 0.2486], ["Si", "1a", 0.2542, 0, 0.1858], ["Si", "1a", 0.279, 0, 0.9434], ["Si", "1a", 0.2673, 0, 0.3109], ["Si", "1a", 0.2789, 0, 0.5623], ["Si", "1a", 0.2896, 0, 0.8159], ["Si", "1a", 0.2608, 0, 0.0573], ["Si", "1b", 0.5198, 0.5, 0.5634], ["Si", "1b", 0.5103, 0.5, 0.3118], ["Si", "1b", 0.5304, 0.5, 0.8166], ["Si", "1b", 0.4932, 0.5, 0.0591], ["Si", "1b", 0.7719, 0.5, 0.6248], ["Si", "1b", 0.7844, 0.5, 0.8778], ["Si", "1b", 0.7703, 0.5, 0.3724], ["P", "1b", 0.7466, 0.5, 0.0034]], "relaxed_in": "r²SCAN", "starting_structure": "a calculated one from the Open Quantum Materials Database"}, "ground_state": {"method": "r²SCAN", "program": "dft", "energy_above_hull_meV_per_atom": 53, "magnetic_order": "antiferromagnetic"}, "notes_on_the_results": {"notes": ["It isn't an altermagnet, since a translation takes one spin's atoms to the other's, which makes the two spins' bands the same at every k-point. None of the orders that were searched is one.", "The remaining notes are on the crystal's structure and ground state.", "Calculated moments can open a gap as narrow as this crystal's in one that is really a metal, as r²SCAN's do in TaSe₂, though a real gap may also be wider."]}}